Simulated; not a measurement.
{"formula": "GaAl14Ge", "space_group": "Amm2", "property": "plasma frequency and Fermi velocity", "method": {"name": "r²SCAN", "program": "The DFT code and BoltzTraP2 26.3.1", "known_error": "In our tests on 28 metals, its plasma frequencies missed the measured ones by 13% in the median and were mostly too high, most of all in the magnets Fe and FeSn, at 1.7 and 2.6 times the measured."}, "notes": ["BoltzTraP2 interpolated the bands from 14269 irreducible k-points. The sums over the Fermi surface are at 300 K, without spin–orbit coupling. The plasma frequency is Drude's, unscreened. All electrons are taken to have one mean free path λ, which isn't calculated. Correlations that make electrons heavier are left out."], "values": {"plasma_frequency_eV": 9.16, "rms_fermi_velocity_1e5_m_per_s": 11.6, "resistivity_times_mean_free_path_1e-16_ohm_m2": 7.29, "lowest_plasma_frequency_eV": 8.88, "highest_plasma_frequency_eV": 9.53, "resistivity_times_mean_free_path_along_best_axis_1e-16_ohm_m2": 7.13, "resistivity_times_mean_free_path_along_worst_axis_1e-16_ohm_m2": 7.47}, "structure": {"cell": {"a": 9.311, "b": 5.683, "c": 9.758}, "sites": [["Ga", "2a", 0, 0, 0], ["Al", "2b", 0.5, 0, 0.1664], ["Al", "2b", 0.5, 0, 0.6664], ["Al", "4c", 0.25, 0, 0.8325], ["Al", "4c", 0.2507, 0, 0.3324], ["Al", "4d", 0, 0.2488, 0.2498], ["Al", "4e", 0.5, 0.2498, 0.9158], ["Al", "8f", 0.2526, 0.2494, 0.0832], ["Ge", "2a", 0, 0, 0.5029]], "relaxed_in": "r²SCAN", "starting_structure": "a calculated one from the Alexandria database"}, "ground_state": {"method": "r²SCAN", "program": "dft", "energy_above_hull_meV_per_atom": 65, "magnetic_order": "none"}, "notes_on_the_results": {"notes": ["The plasma frequency is 9.53 eV along a, 9.07 along b and 8.88 along c, with a root mean square of 9.16. On their own k-mesh, these sums have 0.38 states per eV and atom at the Fermi level.", "The resistivity times λ is 7.13 × 10⁻¹⁶ Ω m² along a, 7.29 along b and 7.47 along c, with a harmonic mean of 7.29."]}, "run_times": {"this_property": ["r²SCAN single point with band energies, 26 runs (16 atoms, 180 k-points): from 8 s (bands at 63 k-points) to 80 s (bands at 1,586 k-points) on 16 vCPUs (AMD EPYC), summing to 20 min.", "BoltzTraP2, band interpolation and Boltzmann transport, 5 runs (16 atoms, 10 bands): from 16 s (63 irreducible k-points) to 48 s (2,478 irreducible k-points) on 4 vCPUs (AMD EPYC), summing to 2.0 min.", "BoltzTraP2, band interpolation and Boltzmann transport, 2 runs (16 atoms, 10 bands): 3.1 min (6,720 irreducible k-points) and 16 min (14,269 irreducible k-points) on 32 vCPUs.", "Together these used 16 vCPU-hours."]}}